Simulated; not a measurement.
{"formula": "PbCd2ZnF8", "space_group": "P2/m", "property": "spin–orbit splittings at the band edges", "method": {"name": "r²SCAN with spin–orbit coupling", "program": "dft", "known_error": "In our tests on 11 semiconductors with no atom heavier than tellurium, r²SCAN's split-off energies were typically 5% under the measured ones (in Carrier and Wei, arXiv:cond-mat/0403409), while its gaps are usually too narrow, and its spin splittings have had only one test against measurement (Sakano et al., arXiv:1205.3005)."}, "notes": ["The bands, and so the gap, were made self-consistent with spin–orbit coupling, with no atom moved.", "The crystal has an inversion, which with time reversal keeps every level twofold, so no band's spins are split.", "Coordinates of k are in the reciprocal axes of the conventional cell.", "The remaining notes are on the crystal's structure and ground state.", "Without spin–orbit coupling, the gap in r²SCAN of a halide of Tl or Pb is typically about 10% too narrow.", "With spin–orbit coupling a gap in r²SCAN is usually too narrow, so it needn't be nearer the real one than the gap without."], "structure": {"cell": {"a": 5.031, "b": 7.047, "c": 5.112, "beta": 90.72}, "sites": [["Pb", "1a", 0, 0, 0], ["Cd", "2l", 0.5, 0.2659, 0.5], ["Zn", "1b", 0, 0.5, 0], ["F", "2m", 0.3717, 0, 0.7146], ["F", "2n", 0.3089, 0.5, 0.733], ["F", "4o", 0.167, 0.2876, 0.2148]], "relaxed_in": "r²SCAN", "starting_structure": "a calculated one from the Alexandria database"}, "values": {"r²SCAN_gap_without_the_coupling_eV": 3.95, "r²SCAN_gap_with_the_coupling_eV": 3.78, "valence_top_at": "zone-boundary point k = (0.5, 0.5, 0)", "conduction_bottom_at": "zone-boundary point k = (0, 0, 0.5)", "valence_spin_splitting_meV": 0, "valence_spin_splitting_coefficient_α_eV_Å": 0, "conduction_spin_splitting_meV": 0, "conduction_spin_splitting_coefficient_α_eV_Å": 0}, "ground_state": {"method": "r²SCAN", "program": "dft", "energy_above_hull_meV_per_atom": 64, "magnetic_order": "none"}, "notes_on_the_results": {"notes": ["Without the coupling, neither edge is a threefold level that lies clear of the other bands, so no split-off energy is given."]}, "run_times": {"this_property": ["r²SCAN+SOC single point with band energies (12 atoms, 60 k-points, with a search for the band edges over many further k-points): 16 s on 16 vCPUs (Intel Xeon)."]}}